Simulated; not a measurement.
{"formula": "NaF", "space_group": "Fm-3m", "property": "an insulator's gap by self-consistent GW, with excitons in the screening", "method": {"name": "QSGW with the vertex, starting from the crystal as relaxed in r²SCAN", "program": "VASP 6.6.1; our DFT code", "as_run": ["QSGW with the vertex, by VASP on top of our DFT code's G₀W₀, on the structure that r²SCAN relaxed in our DFT code, without spin–orbit coupling or phonons. Starting from HSE06, the levels and orbitals are iterated in both G and the screening, first plainly and then with the attraction between electrons and holes in the screening."], "by_quantity": ["band gap, least direct gap: QSGW with the vertex"], "in_general": "Quasiparticle self-consistent GW, with a vertex that adds the attraction between electrons and holes to its screening, and so removes most of plain QSGW's excess. A like method missed measured gaps by 0.3 eV on average over 101 crystals (Großmann and colleagues, 2025). Spin–orbit coupling and phonons, which both narrow gaps, are left out. Our DFT code calculates the first step and VASP the further cycles. Our own scripts extrapolate the first step in plane waves and k-points, add the cycles' change, corrected for their coarse mesh, and interpolate onto denser bands.", "caveats": ["The vertex's step is from 64 k-points, with 7 filled bands and 22 empty ones. The numerical error is about ±0.28 eV, its largest part from the vertex's bands and cycles."]}, "notes": ["QSGW with the vertex, by VASP on top of our DFT code's G₀W₀, on the structure that r²SCAN relaxed in our DFT code, without spin–orbit coupling or phonons. Starting from HSE06, the levels and orbitals are iterated in both G and the screening, first plainly and then with the attraction between electrons and holes in the screening.", "The attraction between electrons and holes makes the electrons screen more strongly, and that is what narrows the gap."], "caution": "Some of these results are doubtful; see the notes after them.", "structure": {"cell": {"a": 4.594}, "sites": [["Na", "4a", 0, 0, 0], ["F", "4b", 0.5, 0.5, 0.5]], "relaxed_in": "r²SCAN", "starting_structure": "a measured one from the Crystallography Open Database"}, "values": {"band_gap_by_QSGW_with_the_vertex_in_eV": 13.07, "least_direct_gap_by_QSGW_with_the_vertex_in_eV": 13.07}, "notes_on_the_results": {"notes": ["Band gap by QSGW with the vertex: 13.07 eV, direct, at Γ. Other k-points, in another valley or along a flat band, lie so near an edge in energy that whether the gap is direct is too close to tell.", "Between the two edge states HSE06 gives a gap of 8.64 eV, one step of GW from it gives 12.37, QSGW gives 14.29 and QSGW with the vertex gives 13.07."], "on_the_method": {"uncertainty_of_the_calculation": {"band gap": "0.28 eV"}}}, "run_times": {"this_calculation": ["Our DFT code, G₀W₀@HSE06 quasiparticle energies with their ground state, 2 runs (2 atoms, 63 bands, 100 eV screening cutoff): 10 s (128 k-points) and 47 s (8×8×8 k-mesh) on 4 vCPUs (Intel Xeon).", "Our DFT code, G₀W₀@r²SCAN quasiparticle energies with their ground state, 4 runs (2 atoms, 16 k-points): from 1 s (63 bands, 100 eV screening cutoff) to 40 s (817 bands, 600 eV screening cutoff) on 4 vCPUs (Intel Xeon), summing to 54 s.", "Our DFT code, r²SCAN single point with band energies (2 atoms, 7×7×7 k-mesh, bands at 25 k-points): 1 s on 4 vCPUs (Intel Xeon)."]}}